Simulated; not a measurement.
{"formula": "Ba2NpS4", "space_group": "Pbam", "property": "effective masses", "method": {"name": "r²SCAN+rVV10 without spin–orbit coupling or phonons, as the bare bands' conductivity masses, averaged over each edge's carriers at 300 K", "program": "The DFT code and BoltzTraP2 26.3.1"}, "notes": ["A carrier's mass is the harmonic mean over directions.", "The distance to the next band is the least at one k-point, among the states within 0.1 eV of the edge.", "A density-of-states mass is that of one band with both spins which would hold as many carriers.", "The moments are held in their order, which a real crystal may have lost at 300 K. Another order, even of nearly the same energy, can halve or double a heavy mass.", "Values are capped at 50 mₑ. A heavier mass is only rough, and the interpolation's noise can make it far too light.", "In reality an actinide's 5f bands are much changed by spin–orbit coupling and by correlation, which are left out, so the figures for any edge that is made of them are only a rough guide.", "Coordinates of k are in the reciprocal axes of the conventional cell.", "The remaining notes are on the crystal's structure and ground state.", "A partly filled 5f shell has several states in r²SCAN, and a calculation can end in one that is up to 0.1 eV per atom above the lowest, with another gap and another ranking of the magnetic orders.", "The ground state's moments on neptunium are the spins alone, without the orbital moments that spin–orbit coupling brings. The real moments on neptunium, and their order, may be quite different, or they may vanish.", "r²SCAN puts the filled 5f levels of neptunium too high and the empty ones too low, so the real gap may be much wider than r²SCAN's.", "r²SCAN+rVV10 can choose the wrong magnetic order, or give one to a crystal that really has none."], "caution": "Some of these results are doubtful; see the notes after them.", "values": {"electron_mass_mₑ": 8.1, "electron_masses_by_direction_mₑ": {"along c": 4.4, "along b": 11, "along a": 19}, "electron_density_of_states_mass_mₑ": 5.3, "effective_density_of_conduction_states_at_300_K_per_cm3": 3e+20, "conduction_bottom_at": "zone-boundary point k = (0, 0, 0.5)", "distance_to_the_next_conduction_band_of_its_spin_eV": 0.0, "distance_to_the_conduction_bottom_of_the_other_spin_eV": 0.93, "hole_mass_mₑ": 7.6, "hole_masses_by_direction_mₑ": {"along a": 2.9, "along c": 34, "along b": "over 50"}, "hole_density_of_states_mass_mₑ": 8.9, "effective_density_of_valence_states_at_300_K_per_cm3": 6.7e+20, "valence_top_at": "near k = (0, 0, 0.2)", "distance_to_the_next_valence_band_of_its_spin_eV": 0.0, "distance_to_the_valence_top_of_the_other_spin_eV": 0.75}, "structure": {"cell": {"a": 7.741, "b": 12.333, "c": 4.29}, "sites": [["Ba", "4g", 0.0775, 0.3202, 0], ["Np", "2b", 0, 0, 0.5], ["S", "4g", 0.2158, 0.0496, 0], ["S", "4h", 0.136, 0.8038, 0.5]], "relaxed_in": "r²SCAN+rVV10", "starting_structure": "a calculated one from the Alexandria database"}, "ground_state": {"method": "r²SCAN+rVV10", "program": "dft", "energy_above_hull_meV_per_atom": 26, "magnetic_order": "ferromagnetic", "kind_of_order_is_decided_in_this_method": false}, "notes_on_the_results": {"notes": ["Holes, whose edge lies at a point near k = (0, 0, 0.2): 2.88 mₑ along a, 33.9 along c and 54 along b, with a harmonic mean of 7.60. Their density-of-states mass, that of one band with both spins which would hold as many carriers as all their valleys do, is 8.92 mₑ. At the edge's own wavevector, the next band of its spin lies 0.02 eV lower. Among the states within 0.1 eV of the edge, that vertical distance falls to zero. The other spin's edge lies about 0.75 eV lower.", "HSE06 puts the valence top at zone-boundary point k = (0.5, 0.5, 0.5), so the holes' masses may differ from these.", "The gap of these bands, 1.01 eV, is well under HSE06's, 2.44, so their edges may be other states than the real ones, or have other shapes.", "The remaining notes are on the crystal's structure and ground state.", "The magnetic order is undecided, since the lowest states are too close to rank with confidence.", "The gap depends on the order: in r²SCAN+rVV10 and on the same k-points, another state, with opposed spins and no net moment, has a gap that is 0.10 eV wider."], "on_the_method": {"known_error": "We have no test on magnets or on bands as narrow as its electrons' and holes', whose masses depend strongly on the functional, and whose real carriers often hop as small polarons."}}, "run_times": {"this_property": ["r²SCAN+rVV10 single point with band energies, 7 runs (14 atoms, 120 k-points, spin-polarised): from 88 s (bands at 25 k-points) to 3.3 min (bands at 320 k-points) on 16 vCPUs (Intel Xeon), summing to 15 min.", "BoltzTraP2, band interpolation and Boltzmann transport (14 atoms, 12 bands, 413 irreducible k-points): 9 s on 4 vCPUs (AMD EPYC).", "Together these used 4.0 vCPU-hours."]}}